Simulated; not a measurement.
{"formula": "LaGdCl3", "space_group": "C2/m", "property": "band gap", "method": {"name": "HSE06, without phonons or spin–orbit coupling", "program": "dft", "known_error": "In our tests on 27 semiconductors to which it gave under 1 eV, HSE06 missed the measured gap by 0.2 eV on average."}, "notes": ["Whether the gap is direct is judged in the zone of the magnetic cell, which is twice as large as the crystal's primitive cell and folds its bands.", "HSE06 with spin–orbit coupling isn't set up here for magnets.", "The remaining notes are on the crystal's structure and ground state.", "r²SCAN+rVV10 can choose the wrong magnetic order, or give one to a crystal that really has none."], "structure": {"cell": {"a": 15.417, "b": 4.029, "c": 10.214, "beta": 116.55}, "sites": [["La", "4i", 0.0907, 0, 0.4413], ["Gd", "4i", 0.3594, 0, 0.1988], ["Cl", "4i", 0.1602, 0, 0.0102], ["Cl", "4i", 0.2677, 0, 0.3756], ["Cl", "4i", 0.4585, 0, 0.7847]], "relaxed_in": "r²SCAN+rVV10", "starting_structure": "a calculated one from the Open Quantum Materials Database"}, "values": {"band_gap_eV": 0.81, "gap_type": "indirect", "least_direct_gap_eV": 0.89, "band_gap_with_spin_orbit_eV": null}, "ground_state": {"method": "r²SCAN+rVV10", "program": "dft", "energy_above_hull_meV_per_atom": 78, "band_gap_eV": 0.42, "magnetic_order": "antiferromagnetic"}, "run_times": {"this_property": ["HSE06 single point with band energies, 2 runs (20 atoms, 18 k-points, bands at 9 k-points, spin-polarised): 53 to 84 s each on 32 vCPUs (Intel Xeon).", "PBEsol+U single point, 2 runs (20 atoms, 8 k-points, spin-polarised): 17 to 18 s each on 4 vCPUs (Intel Xeon).", "PBEsol+U search for the lowest filling of the orbitals (20 atoms, 8 k-points, spin-polarised, light settings): 2.0 min on 4 vCPUs (Intel Xeon).", "Together these used 83 vCPU-minutes."]}}